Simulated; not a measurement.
{"step": "cyclo[C(CH3)(Si)CHCHCHCH]* → (MeCp)* + Si*", "abbreviations": {"MeCp": "methylcyclopentadienyl, C6H7"}, "face": "ScSi(010)", "about": "Part of a network of reactions for the thermal atomic layer deposition of ScSi on itself. The slab was cut from the crystal at rev-vdW-DF2's lattice (a = 3.975, b = 9.870, c = 3.658 Å), and is 7.6 Å thick, with its lowest 50% of atoms held and Sc and Si outermost. In rev-vdW-DF2 it had the lowest surface energy of 26 endings of 9 low-index faces that aren't polar, each in its smallest cell, at chemical potentials midway between those of the film's equilibria with its two neighbouring solids. In rev-vdW-DF2's tests of this slab with Cl, CO and an adatom, a finer k-mesh than the energies' moved an energy of adsorption by up to 0.01 eV (0.6%), a wider cell (where the site was the same) by 0.007 eV (0.3%), and more held layers by 0.02 eV (1.1%), where the percentages are of those energies' mean size. Its low work function can bring the program's warning of density in the vacuum, but 7.5 Å more vacuum moved the energies of HN(CH₃)₂, CH₃ and Br by at most 0.001 eV (0.1% of their binding).", "method": "Plane-wave PAW DFT in our DFT code. rev-vdW-DF2 made the structures and vibrations, from starts that learned potentials proposed, and r²SCAN+rVV10, optB88-vdW and RPBE are single points on those structures. optB88-vdW is close kin to rev-vdW-DF2, so their agreement shows little, and RPBE has no dispersion, so it binds large fragments too weakly. A star marks what is adsorbed. Each fragment is alone in its cell on a clean face, where a film that grows is crowded and rough. Energies are electronic, with no zero-point energy unless they say so. The slab is Sc32Si32, with its lowest 32 atoms held, in a cell of 1.16 nm² by 25 Å, with a dipole correction. Its k-mesh is 2×2 shifted for structures and 3×3 for energies, which are extrapolated from a Gaussian smearing of 0.2 eV. Each energy had a search for lower electronic states. rev-vdW-DF2's also tested for a magnet, and the other methods have spin only where it found one. Wavenumbers are with the slab held still, so by the reduced mass the stretch of a bond to one of its atoms is too low, by up to about half where that atom is much the lighter. Reactants and products are each at their lowest found, and apart, from runs that aren't among those timed here. Atoms count as bonded within 1.22 times the sum of their covalent radii plus 0.1 Å, and hollows of different stacking aren't told apart.", "search": "The learned potential PET-MAD began 18 scans and 40 guesses with the bonds half made, and refined the lowest, which it also tried at 24 other places. Another learned potential climbed from 32 copies of the lowest tops. DFT tried 2 of the lowest paths, and a lower one may exist. Moves between sites and conformers are taken to be faster than the step. One calculator jumped between all these structures, which is the likely cause of any warning on its trajectory's energy.", "known_errors": ["Against 15 barriers of small molecules on Ru, Rh, Ir and NiAl, derived from measurements (three are those of functionals that match molecular beams, one of them RPBE), the mean absolute error was 0.41 eV (46% of the mean size) in rev-vdW-DF2, 0.50 (55%) in r²SCAN+rVV10, 0.35 (39%) in optB88-vdW and 0.16 (18%) in RPBE. On average rev-vdW-DF2 put the 7 from the gas 0.56 eV (77%) too low, the 5 splittings on the surface 0.29 eV (31%) too low and the 3 recombinations 0.28 eV (22%) too high. In rev-vdW-DF2, 29 differences between them of over 0.2 eV (0.87 on average) were 58% off, and 86% had the right sign. So rev-vdW-DF2 missed our pass mark (0.2 eV and 25%, with differences under 50% off and 85% right in sign). RPBE met it. Trends between faces are barely tested. No measured case had a halogen, a precursor or a large ligand, or was on Mo or a silicide.", "A random 162 steps were searched again on PET-MAD alone, about three times as hard and from another seed. In rev-vdW-DF2 its top was over 0.1 eV lower (about 14% of a typical barrier) in 24, and that much higher in 11. Only 10 of the lower ones were converged saddles that lead to the products, and those were at most 0.5 eV lower.", "As a test of the program alone, VASP made r²SCAN+rVV10 single points on the same structures for 1099 steps of smaller fragments without spin. Its barriers differed from our DFT code's by a mean 0.004 eV (0.6% of their mean size), and by at most 0.03."], "outcome": "The top is a saddle that was converged on DFT's forces, with a negative curvature along its mode. DFT relaxations from its two sides gave the structures before and after it. Those could stop at 0.05 eV/Å, so either may be a shelf and no true minimum.", "top_above_the_reactants_eV": {"rev-vdW-DF2": 0.17, "r²SCAN+rVV10": 0.22, "optB88-vdW": 0.19, "RPBE": 0.21, "range": "0.05 eV, 25% of their mean size (0.05 eV without RPBE)"}, "reaction_energy_eV": {"rev-vdW-DF2": -1.65, "r²SCAN+rVV10": -1.82, "optB88-vdW": -1.67, "RPBE": -1.67, "range": "0.17 eV, 10% of their mean size (0.17 eV without RPBE)", "signs": "agree"}, "rates": {"about": "By transition-state theory, at kT/h over the highest in free energy of the top and the two sides, with no tunnelling, diffusion or count of equivalent paths. Where two fragments meet, a constant is per site, and is to be multiplied by both coverages. The adsorbate's atoms vibrate harmonically on a rigid slab, with imaginary modes and those under 50 cm⁻¹ raised to that, which understates the entropy of what is loosely bound.", "°C": [200, 300, 400], "forward": {"rev-vdW-DF2_zero_point_change_to_the_top_eV": -0.02, "rev-vdW-DF2_prefactor_over_the_top_at_300_°C_per_s": "1.9e+12", "log10_rate_constant_per_s": {"rev-vdW-DF2": [10.7, 11.0, 11.2], "r²SCAN+rVV10": [10.1, 10.5, 10.8], "optB88-vdW": [10.5, 10.8, 11.0], "RPBE": [10.3, 10.6, 10.9], "range": [0.6, 0.5, 0.4], "range_without_RPBE": [0.6, 0.5, 0.4]}}, "backward": {"rev-vdW-DF2_zero_point_change_to_the_top_eV": -0.04, "rev-vdW-DF2_prefactor_over_the_top_at_300_°C_per_s": "5.8e+12", "log10_rate_constant_per_s": {"rev-vdW-DF2": [-6.2, -2.9, -0.5], "r²SCAN+rVV10": [-8.6, -4.8, -2.2], "optB88-vdW": [-6.7, -3.3, -0.8], "RPBE": [-6.9, -3.4, -1.0], "range": [2.4, 1.9, 1.7], "range_without_RPBE": [2.4, 1.9, 1.7]}}}, "in_rev-vdW-DF2": {"apart": {"cyclo[C(CH3)(Si)CHCHCHCH]*": "Si to 2 Sc and 1 Si; C to 1 Sc (×2)", "(MeCp)*": "C to 1 Sc (×6)", "Si*": "Si to 4 Sc and 1 Si"}, "along_the_path": {"before": {"eV_against_the_top_on_the_structures_mesh": -0.07, "parting_C5–Si6_Å": 1.99, "bonded": "Si to 3 Sc and 1 Si; C to 2 Sc; C to 1 Sc (×3)"}, "top": {"eV_against_the_top_on_the_structures_mesh": 0.0, "parting_C5–Si6_Å": 2.17, "bonded": "C to 1 Sc (×5); Si to 4 Sc and 1 Si"}, "after": {"eV_against_the_top_on_the_structures_mesh": -0.89, "parting_C5–Si6_Å": 3.65, "bonded": "C to 1 Sc (×4); Si to 4 Sc and 1 Si; C to 2 Sc"}}, "at_the_top": {"bonds_to_the_slab_Å": {"C5–Sc(s)": [2.77], "Si6–Si(s)": [2.3], "Si6–Sc(s)": [2.78, 2.83, 3.14, 3.26], "C7–Sc(s)": [2.6], "C9–Sc(s)": [2.53], "C11–Sc(s)": [2.55], "C13–Sc(s)": [2.63]}, "own_bonds_Å": {"C1–C5": 1.54, "C5–Si6": 2.17, "C5–C7": 1.48, "C7–C9": 1.4, "C9–C11": 1.44, "C5–C13": 1.48, "C11–C13": 1.39}, "bader_charge_e": -1.14, "bader_charges_e": {"C1": 0.04, "C5": -0.35, "Si6": -0.32, "C7": -0.16, "C9": -0.14, "C11": -0.13, "C13": -0.13}, "work_function_eV": {"clean": 2.93, "with_it": 3.14}, "d_band_centre_of_the_bonded_atoms_when_clean_eV": 1.38, "largest_move_of_a_slab_atom_Å": 0.38, "wavenumbers_cm-1": "18i 65 67 131 132 177 228 231 255 266 323 359 538 570 675 697 732 782 808 846 855 948 996 1010 1016 1037 1111 1178 1253 1337 1343 1382 1428 1428 1432 2912 2987 3014 3077 3091 3103 3126", "structure_Å": "C1 0.00 0.00 4.18; H2 -0.56 0.93 4.32; H3 -0.72 -0.83 4.18; H4 0.69 -0.13 5.03; C5 0.81 0.03 2.87; Si6 -0.88 0.38 1.56; C7 1.59 -1.19 2.59; H8 1.18 -2.20 2.65; C9 2.95 -0.87 2.50; H10 3.78 -1.58 2.43; C11 3.09 0.55 2.63; H12 4.04 1.09 2.62; C13 1.83 1.10 2.80; H14 1.60 2.16 2.94; Sc(s) 2.01 0.10 0.37; Si(s) -0.54 0.12 -0.69; Sc(s) -3.23 0.11 0.10; Sc(s) -0.42 -2.48 0.07; Sc(s) -0.84 2.77 0.05"}}, "run_times": ["a search for a fragment's poses with the learned potential PET-MAD (78 atoms): 656 s on 16 vCPUs (AMD EPYC).", "a search for a step's saddles with the learned potential PET-MAD (78 atoms): 1,683 s on 16 vCPUs (Intel Xeon).", "rev-vdW-DF2 search for a saddle and its ends in our DFT code, with the learned potential PET-MAD choosing the steps (78 atoms): 1,768 s on 16 vCPUs (AMD EPYC).", "rev-vdW-DF2 relaxation of a slab in our DFT code (64 atoms): 66 s on 16 vCPUs (Intel Xeon).", "rev-vdW-DF2 single point on a slab in our DFT code, with a search for lower electronic states, 3 runs (64 to 78 atoms): 26 to 699 s each on 16 vCPUs (AMD EPYC, Intel Xeon).", "r²SCAN+rVV10 single point on a slab in our DFT code, with a search for lower electronic states, 2 runs (64 to 78 atoms): 99 to 231 s each on 16 vCPUs (AMD EPYC, Intel Xeon).", "optB88-vdW single point on a slab in our DFT code, with a search for lower electronic states, 2 runs (64 to 78 atoms): 34 to 91 s each on 16 vCPUs (AMD EPYC, Intel Xeon).", "RPBE single point on a slab in our DFT code, with a search for lower electronic states, 2 runs (64 to 78 atoms): 43 to 48 s each on 16 vCPUs (AMD EPYC, Intel Xeon).", "searches for saddles and their ends with a learned potential, and not DFT (78 atoms): 28 s on one shared H100.", "rev-vdW-DF2 force constants of an adsorbate by finite differences in our DFT code, 3 runs (78 atoms): 338 to 1,637 s each on 16 vCPUs (AMD EPYC, Intel Xeon)."]}